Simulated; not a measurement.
{"material": "amorphous SiO₂/largely crystalline HfO₂ with an oxide layer of 50% Cs and 50% Sc", "family": "dipole layers between amorphous silica and largely crystalline hafnia", "design": {"dopant": "Cs", "codopant": "Sc", "share": 50}, "added_cations_1e14_per_cm2": {"Cs": 3.63, "Sc": 3.63}, "method": "Learned potentials made this structure. NEP89 quenched the two films, and PET-MAD relaxed them, and then, with every mass set to 25 u, melted the middle of the stack at 5000 K, held it at 3200 K for 4.5 ps, cooled it to 1400 K in 9 ps and then to 100 K, and relaxed it. r²SCAN at 500 eV (PAW, Γ point, dipole correction) then relaxed it for up to 12 steps, towards 0.12 eV/Å. Atoms tagged 0 stayed where the potentials put them, and those tagged 2 moved as one body. The undoped stacks' and crystalline oxides' values were calculated beforehand in the DFT code, with the same PAW files. A threshold shift is the vacuum step of a blank, which is the same stack with a layer of HfO₂, less this stack's.", "check_against_measurements": "This method missed its check: for six elements, differences between mean shifts were 0.32 V off, where 0.25 was allowed and predicting no change gives 0.44. That supports a large change's direction, and not its size. The other quantities are unchecked. No measured shift was compared for Cs. Measured with Sc alone, in other stacks: −0.05 V for a whole film of its oxide, with fixed charge taken out (Adachi et al., ECS Transactions 11(4), 157, 2007).", "limits": "There is no silicon channel, gate metal or fixed charge, and the layer was put at the interface by hand. The potentials have no explicit long-range electrostatics. PET-MAD's energies favour large dipoles more than r²SCAN's do, so it probably exaggerates differences between layers. The slab's free faces can set its gap. The melt's height is fixed by an assumed volume for each oxide, which the added thickness mostly repeats.", "note": "This is one small glass. Its step scatters from glass to glass by 0.6 to 1.2 V, depending on the layer, so only the mean of many is a prediction. A state's shares are as the DFT code divides it among the atoms, and another division would give other shares.", "zero_of_the_shifts": "The blank only adds HfO₂ to HfO₂, which should shift nothing, yet its vacuum step lies 0.26 ± 0.05 V from that of the stack with no layer, for an unknown cause. So the zero of these shifts is unsure by about that much, and those from the blank were mostly more negative than the measured ones.", "threshold_shift_of_all_cells_V": {"mean": -1.004, "standard_error": 0.094, "cells": 127, "mean_from_the_stack_with_no_layer": -0.738}, "r2SCAN": {"vacuum_step_hafnia_less_silica_eV": 0.03, "slab_gap_eV": 4.162, "highest_filled_state_shares": {"O": 0.93, "Si": 0.0, "Hf": 0.04, "Cs": 0.01, "Sc": 0.01}, "lowest_empty_state_shares": {"O": 0.68, "Si": 0.26, "Hf": 0.01, "Cs": 0.05, "Sc": 0.01}, "threshold_shift_V": -1.32, "largest_force_left_eV_per_angstrom": 0.108, "dopants": {"Cs": {"effective_coordination_number": 5.79, "oxygen_bond_angstrom": 3.053, "share_of_its_oxygens_on_Si": 0.59, "share_of_its_oxygens_on_Hf": 0.41}, "Sc": {"effective_coordination_number": 4.66, "oxygen_bond_angstrom": 2.056, "share_of_its_oxygens_on_Si": 0.33, "share_of_its_oxygens_on_Hf": 0.67}}, "Si_O_Si_bridges": 45, "oxygens_on_one_Si": 6, "O_O_bonds": 0}, "structure_from_the_learned_potentials": {"cell_angstrom": [10.5, 10.5, 29.0], "elements": "O O O Si O Si Si Si Si O O O Si O O Si O O Si O Si O O Si O Si O Si O Si O O O O O Si O O Si O Si O O O O O O Si O O O O O O O Si O Si Si Si Si O Si O O O O O Si O O O O Hf O Hf Hf O O O O O O O O O Hf Hf O O O Hf O Hf O O O O Hf O Hf O O O Hf O Hf Hf O O O O Hf Hf Hf O Hf Hf O Hf O O O Hf Hf Hf O O O Hf O Hf O O O O O O O O Hf O O O Cs Cs O Sc Sc O O Cs O Sc Cs O Sc O O O", "tags": "1010011110010111110000110000100011111101010100100001000111101011010101002212212212222111212111222221221121112122122111121111221212211121211112221111111111111111", "positions_angstrom": [[0.985, 7.823, 11.304], [8.64, 5.703, 7.295], [1.782, 9.707, 8.881], [5.654, 4.928, 6.486], [6.681, 10.021, 8.595], [5.419, 0.468, 8.577], [10.187, 8.292, 12.169], [1.284, 9.09, 14.356], [1.057, 4.531, 8.756], [6.353, 4.644, 7.932], [8.553, 8.902, 7.177], [8.633, 4.245, 12.423], [1.719, 0.686, 8.276], [7.778, 0.995, 10.972], [6.831, 5.999, 11.299], [9.249, 0.414, 10.791], [4.268, 9.809, 8.356], [10.14, 1.79, 10.987], [2.967, 1.622, 5.707], [2.766, 3.223, 5.396], [8.082, 9.222, 8.674], [2.188, 3.916, 7.765], [7.715, 7.975, 9.678], [0.578, 2.675, 10.052], [8.873, 7.211, 5.148], [7.969, 4.474, 8.142], [9.904, 9.843, 5.136], [2.728, 4.519, 6.35], [8.95, 7.333, 11.865], [0.227, 0.651, 5.677], [0.451, 7.987, 6.518], [4.494, 1.259, 5.214], [6.385, 3.243, 11.373], [9.244, 10.155, 9.36], [8.161, 4.431, 9.729], [3.086, 8.782, 8.818], [1.708, 1.649, 9.553], [3.352, 7.165, 12.679], [8.563, 2.838, 5.754], [1.389, 4.115, 10.361], [8.208, 5.837, 5.724], [5.296, 1.238, 10.013], [2.876, 1.287, 7.301], [5.899, 0.761, 12.598], [8.455, 3.114, 7.368], [5.592, 3.574, 5.62], [0.409, 10.223, 15.086], [9.53, 8.482, 5.964], [0.432, 0.506, 7.293], [6.58, 5.996, 5.677], [1.726, 0.815, 5.015], [9.789, 9.859, 11.874], [4.114, 5.325, 6.611], [0.811, 6.047, 8.304], [7.326, 1.817, 5.339], [7.47, 7.513, 11.248], [6.672, 8.67, 12.102], [6.503, 9.846, 13.306], [2.499, 8.207, 11.831], [1.43, 6.865, 7.052], [6.312, 1.6, 11.256], [1.761, 5.754, 5.901], [7.598, 4.472, 11.295], [10.396, 3.386, 8.736], [8.563, 4.352, 5.069], [2.156, 9.444, 12.928], [5.712, 1.647, 7.453], [3.328, 8.311, 10.364], [5.797, 2.002, 5.882], [7.852, 10.126, 14.127], [2.737, 7.598, 7.682], [9.898, 2.016, 5.373], [8.29, 2.995, 22.172], [9.764, 9.994, 23.556], [4.395, 8.165, 19.935], [9.766, 2.994, 23.556], [1.926, 8.244, 22.453], [6.948, 8.32, 20.313], [0.56, 4.742, 23.924], [3.04, 6.494, 22.168], [9.419, 3.358, 18.632], [5.76, 6.496, 21.975], [8.618, 1.246, 23.985], [3.367, 4.744, 23.983], [8.288, 6.498, 22.172], [4.096, 1.074, 16.504], [5.54, 2.968, 19.844], [3.209, 8.163, 18.245], [0.559, 8.245, 23.927], [6.781, 6.628, 18.387], [5.759, 9.995, 21.975], [5.587, 10.007, 19.895], [1.4, 4.74, 20.259], [0.46, 6.685, 19.843], [0.513, 2.994, 21.968], [5.808, 1.244, 23.932], [3.042, 2.995, 22.168], [8.619, 8.247, 23.985], [4.513, 2.993, 23.558], [4.296, 9.956, 18.332], [7.177, 1.246, 22.46], [3.366, 1.245, 23.982], [7.978, 8.186, 16.521], [9.728, 8.325, 20.058], [7.178, 4.746, 22.458], [5.318, 6.255, 14.86], [5.458, 6.438, 19.895], [0.45, 9.972, 19.684], [0.51, 9.993, 21.969], [6.903, 4.746, 20.243], [0.511, 6.495, 21.97], [8.62, 4.747, 23.984], [8.233, 8.238, 18.635], [7.175, 8.246, 22.462], [1.929, 4.743, 22.453], [1.707, 1.192, 20.282], [2.952, 4.691, 18.788], [3.166, 1.252, 18.262], [6.876, 2.897, 18.314], [4.51, 9.994, 23.559], [1.848, 9.954, 18.218], [1.719, 6.506, 18.267], [9.466, 9.846, 18.082], [7.96, 4.73, 18.357], [1.928, 1.245, 22.452], [9.764, 6.495, 23.556], [9.337, 6.281, 18.669], [5.808, 4.744, 23.929], [4.277, 4.709, 20.31], [4.511, 6.493, 23.559], [5.763, 2.994, 21.974], [8.202, 1.276, 18.464], [1.742, 2.946, 18.286], [2.234, 8.194, 15.299], [3.366, 8.244, 23.981], [4.6, 8.187, 16.655], [0.559, 1.246, 23.924], [6.928, 1.223, 20.314], [1.738, 8.252, 20.267], [9.72, 1.148, 19.851], [0.45, 2.789, 19.823], [3.038, 9.995, 22.169], [8.288, 9.996, 22.172], [5.807, 8.244, 23.934], [5.716, 3.237, 15.092], [4.15, 5.194, 10.534], [5.362, 9.393, 14.391], [5.33, 10.055, 16.535], [4.111, 7.712, 14.524], [4.405, 1.271, 19.941], [4.18, 6.206, 18.258], [9.777, 2.367, 14.084], [4.21, 3.19, 18.264], [6.476, 6.746, 16.321], [10.437, 5.95, 15.66], [6.844, 10.075, 18.262], [9.005, 9.936, 15.844], [8.35, 1.177, 16.494], [0.063, 8.113, 13.733], [7.627, 5.077, 16.47]]}, "structure_after_r2SCAN": {"cell_angstrom": [10.5, 10.5, 29.0], "elements": "O O O Si O Si Si Si Si O O O Si O O Si O O Si O Si O O Si O Si O Si O Si O O O O O Si O O Si O Si O O O O O O Si O O O O O O O Si O Si Si Si Si O Si O O O O O Si O O O O Hf O Hf Hf O O O O O O O O O Hf Hf O O O Hf O Hf O O O O Hf O Hf O O O Hf O Hf Hf O O O O Hf Hf Hf O Hf Hf O Hf O O O Hf Hf Hf O O O Hf O Hf O O O O O O O O Hf O O O Cs Cs O Sc Sc O O Cs O Sc Cs O Sc O O O", "tags": "1010011110010111110000110000100011111101010100100001000111101011010101002212212212222111212111222221221121112122122111121111221212211121211112221111111111111111", "positions_angstrom": [[0.88, 7.888, 11.178], [8.64, 5.703, 7.295], [1.804, 9.71, 8.874], [5.654, 4.928, 6.486], [6.681, 10.021, 8.595], [5.411, 0.458, 8.552], [10.142, 8.356, 12.124], [1.41, 9.055, 14.277], [1.049, 4.529, 8.746], [6.353, 4.644, 7.932], [8.553, 8.902, 7.177], [8.663, 4.23, 12.384], [1.719, 0.686, 8.276], [7.756, 1.028, 10.86], [6.854, 5.963, 11.194], [9.232, 0.451, 10.763], [4.276, 9.789, 8.324], [10.114, 1.823, 10.958], [2.967, 1.622, 5.707], [2.766, 3.223, 5.396], [8.082, 9.222, 8.674], [2.188, 3.916, 7.765], [7.787, 7.883, 9.547], [0.567, 2.679, 10.023], [8.873, 7.211, 5.148], [7.969, 4.474, 8.142], [9.904, 9.843, 5.136], [2.728, 4.519, 6.35], [8.875, 7.419, 11.878], [0.227, 0.651, 5.677], [0.451, 7.987, 6.518], [4.494, 1.259, 5.214], [6.393, 3.252, 11.309], [9.245, 10.145, 9.357], [8.213, 4.392, 9.71], [3.095, 8.772, 8.8], [1.704, 1.639, 9.562], [3.075, 6.861, 12.506], [8.563, 2.838, 5.754], [1.351, 4.123, 10.349], [8.208, 5.837, 5.724], [5.254, 1.278, 9.944], [2.876, 1.287, 7.301], [5.848, 0.74, 12.443], [8.455, 3.114, 7.368], [5.592, 3.574, 5.62], [0.577, 10.262, 14.899], [9.53, 8.482, 5.964], [0.432, 0.506, 7.293], [6.58, 5.996, 5.677], [1.726, 0.815, 5.015], [9.783, 9.932, 11.87], [4.114, 5.325, 6.611], [0.811, 6.047, 8.304], [7.326, 1.817, 5.339], [7.459, 7.475, 11.108], [6.538, 8.662, 11.731], [6.396, 9.747, 12.991], [2.422, 8.077, 11.72], [1.43, 6.865, 7.052], [6.295, 1.622, 11.162], [1.761, 5.754, 5.901], [7.623, 4.455, 11.265], [10.42, 3.356, 8.676], [8.563, 4.352, 5.069], [2.284, 9.304, 12.846], [5.712, 1.647, 7.453], [3.321, 8.242, 10.318], [5.797, 2.002, 5.882], [7.738, 9.899, 13.828], [2.737, 7.598, 7.682], [9.898, 2.016, 5.373], [8.334, 2.757, 21.543], [9.808, 9.756, 22.928], [4.431, 7.934, 19.285], [9.809, 2.756, 22.928], [1.97, 8.006, 21.825], [6.978, 8.082, 19.688], [0.604, 4.504, 23.296], [3.083, 6.256, 21.54], [9.421, 3.105, 18.074], [5.804, 6.258, 21.346], [8.662, 1.007, 23.356], [3.411, 4.506, 23.354], [8.332, 6.259, 21.544], [4.076, 0.855, 15.901], [5.549, 2.744, 19.228], [3.195, 7.935, 17.578], [0.603, 8.007, 23.299], [6.811, 6.378, 17.766], [5.803, 9.756, 21.347], [5.588, 9.763, 19.264], [1.441, 4.498, 19.637], [0.508, 6.443, 19.234], [0.557, 2.755, 21.34], [5.852, 1.006, 23.303], [3.086, 2.756, 21.54], [8.663, 8.008, 23.357], [4.557, 2.755, 22.93], [4.26, 9.731, 17.719], [7.221, 1.007, 21.832], [3.41, 1.007, 23.353], [8.145, 7.916, 15.972], [9.778, 8.078, 19.463], [7.222, 4.507, 21.83], [5.403, 6.077, 14.263], [5.465, 6.21, 19.265], [0.48, 9.743, 19.1], [0.554, 9.755, 21.341], [6.928, 4.52, 19.632], [0.555, 6.256, 21.341], [8.664, 4.509, 23.356], [8.283, 7.967, 18.072], [7.219, 8.007, 21.833], [1.973, 4.504, 21.825], [1.756, 0.975, 19.657], [2.974, 4.456, 18.167], [3.153, 1.029, 17.653], [6.882, 2.686, 17.702], [4.554, 9.756, 22.931], [1.835, 9.737, 17.627], [1.722, 6.262, 17.634], [9.456, 9.634, 17.545], [7.99, 4.492, 17.776], [1.971, 1.006, 21.824], [9.808, 6.256, 22.928], [9.364, 6.026, 18.11], [5.852, 4.505, 23.3], [4.293, 4.478, 19.688], [4.555, 6.255, 22.93], [5.807, 2.755, 21.346], [8.238, 1.08, 17.933], [1.728, 2.708, 17.63], [2.308, 8.105, 15.234], [3.41, 8.006, 23.352], [4.798, 7.917, 16.152], [0.603, 1.007, 23.296], [6.955, 0.989, 19.695], [1.788, 8.008, 19.631], [9.765, 0.922, 19.291], [0.49, 2.558, 19.213], [3.082, 9.756, 21.541], [8.332, 9.757, 21.544], [5.851, 8.006, 23.306], [5.773, 3.018, 14.739], [4.166, 5.092, 10.462], [5.203, 9.224, 13.942], [5.361, 9.868, 16.008], [4.13, 7.484, 14.198], [4.438, 1.04, 19.307], [4.181, 5.966, 17.632], [10.063, 2.392, 14.075], [4.216, 2.965, 17.642], [6.631, 6.529, 15.707], [10.489, 5.767, 15.169], [6.839, 9.859, 17.628], [9.087, 9.746, 15.418], [8.433, 1.015, 15.975], [0.096, 8.159, 13.668], [7.733, 4.846, 15.88]]}, "run_times": ["melt and quench of 2 cells with the learned potential PET-MAD, 64 runs (160 atoms): 2,066 to 4,854 s each on 4 vCPUs (AMD EPYC, Intel Xeon).", "r²SCAN relaxation, 127 runs (160 atoms): 124 to 1,353 s each on 16 vCPUs (AMD EPYC, Intel Xeon).", "HSE06 single point, 4 runs (160 atoms): 469 to 1,361 s each on 16 vCPUs (AMD EPYC, Intel Xeon)."]}